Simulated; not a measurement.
{"property": "adsorption energy beyond DFT", "adsorbate": "Mo(CO)6", "adsorbate_name": "hexacarbonylmolybdenum", "adsorbate_formula": "C6MoO6", "surface": "a free monolayer of MoS₂", "series": ["Adsorption of the metal carbonyls on a free monolayer of MoS₂, changing the metal", "Adsorption of compounds of Mo on a free monolayer of MoS₂, changing the ligands", "Adsorption of Mo(CO)6 on layered materials, changing the material"], "definition": "The energy of the slab with one adsorbate, less those of the relaxed clean slab and the free adsorbate, so that a negative one means binding. It has no zero-point, thermal or spin–orbit term.", "slab": "The sheet has the bulk crystal's lattice, and one atom is held so that it can't drift. Its cell has 32 S and 16 Mo, and one adsorbate on one side, which is 0.72 per nm².", "structures": "A value beyond DFT is from single points on r²SCAN+rVV10's lattice and structures, and not at its own minimum. The structure with the adsorbate is the lowest found in which it stays whole, from poses that learned potentials proposed. No atom of it is within bonding distance of the surface, and it has no ordinary hydrogen bond.", "methods": {"RPA": "Exact exchange and the RPA's correlation on PBEsol's orbitals, with PAW, cutoffs of 570 eV for the orbitals and 200 eV for the response, and the DFT code's own corrections for that cutoff and for the mesh. It takes the whole slab, without spin, in a cell 20 Å high, with the k-point (0.5, 0.5), and the free adsorbate in a box. rSE adds renormalised single excitations.", "the functionals": "Plane-wave PAW DFT, with a dipole correction and Gaussian smearing of 0.01 eV, extrapolated to none. r²SCAN+rVV10 relaxed the slabs at a cutoff of 570 eV with a shifted 2×2 mesh. rev-vdW-DF2, RPBE-D3, HSE06-D3 and ωB97M-V are self-consistent single points on those structures, at 510 eV (570 for ωB97M-V). D3 is the dftd3 library's, with zero damping for RPBE and Becke–Johnson damping for HSE06. The free adsorbate is in a box, at Γ, relaxed from a conformer that the learned potential OrbMol chose. The DFT code's cutoffs are the middle of a smooth edge, and its single points have its search for lower electronic states. The slab's runs have no spin, and that with the adsorbate was tested for a magnetic state."}, "known_errors": {"beyond DFT": "This sort of face and adsorbate is unchecked against measurements. In 76 adsorptions on covalent faces, mostly weak ones (with a median of 0.4 eV), correcting a cluster to CCSD(T) moved RPA+rSE by 0.03 eV (6%) on average, and the RPA alone lay 0.09 eV (17%) from the result. In tests of convergence alone, a finer mesh or a higher response cutoff moved the RPA by 0.01 eV (1%) on average.", "the functionals": "Against 9 measured energies of hydrocarbons, N₂ and CO on graphite or graphene, r²SCAN+rVV10 passed our check. It missed them by 0.01 eV on average (3% of their mean), and changes between like cases by 0.02 eV (7%). The other methods' errors in the energies were 6% in rev-vdW-DF2 and 6% in RPBE-D3. None of those adsorbates had Mo, so this case counts as unchecked. In 76 adsorptions of molecules on silicon and, less often, its oxide and nitride, mostly weak ones, the mean differences from our values corrected to CCSD(T) were 8% (0.05 eV) for r²SCAN+rVV10, 10% for rev-vdW-DF2, 12% for ωB97M-V, 15% for RPBE-D3 and 17% for HSE06-D3. In 70 random cases, two searches that were at least as thorough as this one differed by over 0.05 eV in five (by up to 1.2 eV, or about 50%), and in a sixth only one of them found a minimum with the molecule whole. So a lower structure is missed in a few per cent or more. In 25 cases, 1.3 to 2 times the area moved the energy by 0.02 eV on average (1%), and 0.19 at most. In 27 cases on nine crystalline faces, a slab half as thick again moved it by 0.01 eV on average (1%) and 0.08 at most, but on rutile TiO₂(110) the thickness moved it by up to 0.3 eV (12%)."}, "adsorption_energy_eV": {"RPA+rSE": -0.37, "RPA": -0.34, "r²SCAN+rVV10": -0.37, "rev-vdW-DF2": -0.33, "RPBE-D3": -0.42, "HSE06-D3": -0.58, "ωB97M-V": -0.44}, "agreement": "All the methods agree on the sign.", "parts_of_RPA+rSE_eV": {"without_correlation": 0.31, "RPA_correlation": -0.65, "single_excitations": -0.03}, "structure": {"about": "In Å, from the slab's nearest atom, with z along the outward normal.", "cell_ang": [[12.693, 0.0, 0.0], [-6.346, 10.992, 0.0], [0.0, 0.0, 24.0]], "adsorbate": ["Mo 1.58 0.91 4.72", "C 2.28 2.43 5.91", "O 2.67 3.28 6.57", "C 3.29 1.07 3.58", "O 4.26 1.16 3.00", "C 0.59 2.30 3.58", "O 0.03 3.10 3.00", "C 2.55 -0.45 5.92", "O 3.09 -1.21 6.59", "C -0.08 0.76 5.92", "O -1.00 0.67 6.59", "C 0.86 -0.65 3.58", "O 0.45 -1.53 3.00"], "nearest_atoms_of_the_slab": ["S 0.00 0.00 0.00", "S 3.17 -0.01 0.00", "S 1.59 2.74 0.00", "S -1.59 2.74 0.00", "S 4.76 2.74 0.00", "S 1.59 -2.75 0.00", "S -1.58 -2.75 0.01", "S 6.34 -0.01 0.01", "S 0.00 5.49 0.01", "Mo 0.00 -1.84 -1.55"]}, "run_times": ["the RPA on PBEsol's orbitals, in the DFT code (61 atoms): 53 s on one H200.", "the RPA on PBEsol's orbitals, in the DFT code (48 atoms): 52 s on one H100.", "the RPA on PBEsol's orbitals, for the free adsorbate, in the DFT code (13 atoms): 70 s on one H200."]}